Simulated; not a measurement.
{"formula": "GaTi3N2", "space_group": "P6_3/mmc", "property": "band gap", "method": {"name": "HSE06, without phonons or spin–orbit coupling", "program": "dft", "known_error": "In our tests HSE06 closed several narrow gaps, of up to 0.3 eV, and an optical one of 0.75 eV. A zero can also be false where the real crystal has a lower symmetry."}, "notes": ["The calculation keeps the crystal's symmetry, so it could miss a gap that needs orbitals or charges to order, or atoms to pair."], "values": {"band_gap_eV": 0.0}, "structure": {"cell": {"a": 2.998, "c": 18.118}, "sites": [["Ga", "2b", 0, 0, 0.25], ["Ti", "2a", 0, 0, 0], ["Ti", "4f", "1/3", "2/3", 0.1308], ["N", "4f", "1/3", "2/3", 0.5687]], "relaxed_in": "r²SCAN", "starting_structure": "a calculated one from the Open Quantum Materials Database"}, "ground_state": {"method": "r²SCAN", "program": "dft", "energy_above_hull_meV_per_atom": 21, "band_gap_eV": 0.0, "magnetic_order": "none"}, "run_times": {"this_property": ["HSE06 single point with band energies (12 atoms, 162 k-points, bands at 8 k-points): 1.9 min on 16 vCPUs (AMD EPYC).", "HSE06 single point (12 atoms, 162 k-points): 45 s on 16 vCPUs (Intel Xeon).", "Together these used 42 vCPU-minutes."]}}